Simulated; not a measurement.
{"formula": "AgZn3InS5", "space_group": "P1", "property": "point defect", "of": {"defect": "Al on Zn's site", "site": ["Zn", "1a", 0.4951, 0.9396, 0.7926]}, "method": {"name": "HSE06 supercell at one k-point, with the atoms held where r²SCAN left them after a search in PBEsol, and corrected for its size", "program": "VASP 6.6.1, with our DFT code for the band gap and the permittivities, and pydefect 0.10.1 for the correction", "known_error": "Twenty donors' levels were 0.13 eV from measured ones on average, but the eight deeper than 0.1 eV were 0.3 off and the worst 1.2."}, "notes": ["Only the nearest neighbours are listed, so longer bonds may be left out.", "The remaining notes are on the crystal's structure and ground state.", "r²SCAN puts Cu's and Ag's filled d levels too high, so such a compound's gap is typically 0.6 to 1.1 eV too narrow, and can close."], "caution": "Some of these results are doubtful; see the notes after them.", "structure": {"cell": {"a": 6.433, "b": 6.788, "c": 10.397, "alpha": 70.84, "beta": 89.95, "gamma": 89.91}, "sites": [["Ag", "1a", 0, 0, 0], ["Ag", "1a", 0.498, 0.5224, 0.6046], ["Zn", "1a", 0.0013, 0.1942, 0.5921], ["Zn", "1a", 0.4951, 0.9396, 0.7926], ["Zn", "1a", 0.4966, 0.3366, 0.0077], ["Zn", "1a", 0.496, 0.1272, 0.4069], ["Zn", "1a", 0.9893, 0.3921, 0.2111], ["Zn", "1a", 0.9945, 0.8012, 0.4052], ["In", "1a", 0.4966, 0.7371, 0.1987], ["In", "1a", 0.9962, 0.603, 0.803], ["S", "1a", 0.3585, 0.8151, 0.3969], ["S", "1a", 0.3602, 0.1768, 0.5982], ["S", "1a", 0.3605, 0.3867, 0.2072], ["S", "1a", 0.3802, 0.6019, 0.8181], ["S", "1a", 0.3932, 0.0177, 0.9891], ["S", "1a", 0.8579, 0.9498, 0.785], ["S", "1a", 0.8591, 0.3456, 0.0143], ["S", "1a", 0.8622, 0.1266, 0.4004], ["S", "1a", 0.8807, 0.7168, 0.2165], ["S", "1a", 0.8926, 0.5239, 0.596]], "relaxed_in": "r²SCAN", "starting_structure": "a calculated one from the Materials Project"}, "values": {"host_band_gap_eV": 2.41, "stable_charges": [1, 0], "further_charges_may_be_stable": true, "transition_levels": [{"charges": "+1/0", "above_valence_band_eV": 2.37, "below_conduction_band_eV": 0.03, "kind": "shallow donor"}]}, "ground_state": {"method": "r²SCAN", "program": "our DFT code", "energy_above_hull_meV_per_atom": 15, "magnetic_order": "none"}, "notes_on_the_results": {"notes": ["Charges from +1 to −1 were calculated, in a supercell of 80 atoms whose images lie 12.2 Å apart. There, at one mean-value k-point, away from Γ, VASP relaxed twelve defect structures with PBEsol, and then, with r²SCAN, the best at each charge that the defect held. A relaxation stops, often at its first step in the second functional, once it is predicted to gain under 4 meV more in the first or 8 meV in the second, and that gain is counted. One that runs out of steps may have up to 50 meV left. The size correction (after Kumagai and Oba) uses a static permittivity of 8.7 to 9.1 by axis. Of three sites it is on the one that is lowest at a charge of +1, by 0.02 and 0.18 eV in PBEsol. Its other charges were started only there, and on another site its levels may differ. Of the six sites that Zn has, only three were calculated.", "VASP then ran HSE06 on three of the defect's structures and on the perfect cell, with the atoms held. Those are the states that were stable in r²SCAN or might become so, and the hybrid hasn't tested any other charge. The valence-band top is the perfect cell's highest level, moved by r²SCAN's step from its k-point to the true top, and the gap of 2.4 eV is HSE06's by our DFT code.", "As the Fermi level rises through the gap, the defect's charge goes from +1 to 0. (+1/0) is shallow: no deeper state of its electron was found, and a hydrogen-like model with a calculated band mass of 0.2 free-electron masses binds it by roughly 0.034 eV. No negative state was found to be stable in the gap (but no starting structure put a second electron into the first one's distortion).", "Counting from the valence-band top, the study from r²SCAN's energies, in the same gap, has (+1/0) at 2.34 eV. That study's energy at a charge of 0 isn't plain r²SCAN's, whose self-interaction tends to spread a carrier. The trapped electron's energy is taken from its orbital, as calculated in the same structure without that carrier. Not all of that study's levels are settled.", "At a charge of +1, it has 4 S at 2.24 to 2.29 Å, where Zn had 4 S at 2.30 to 2.36 Å.", "At a charge of −1 the extra electrons spread widely from each of the search's usual starting structures that settled in PBEsol, whose conduction band lies too low. So three distorted starting structures were relaxed again at a k-point where that band lies 0.40 eV higher. The lowest structure that kept those electrons localised was relaxed in r²SCAN at the usual k-point, and kept them there too.", "A shallow level's depth isn't the hybrid's own, since the model takes its mass and permittivity from the study in r²SCAN. HSE06 often makes so wide a gap too narrow, by a few tenths of an eV or, in the widest, by over 2 eV, so levels may lie further from one edge or both than is given, and one just inside the true gap may be missed."]}, "run_times": {"this_property": ["Our DFT code, r²SCAN single point (20 atoms, 24 k-points): 15 s on 4 vCPUs (AMD EPYC).", "Our DFT code, HSE06 single point (20 atoms, 24 k-points): 79 s on 32 vCPUs (AMD EPYC).", "Our DFT code, r²SCAN single point with band energies (20 atoms, 54 k-points, bands at 4 k-points): 31 s on 4 vCPUs (AMD EPYC).", "Our DFT code, r²SCAN DFPT Γ-point phonons, permittivity and Born charges with their ground state (20 atoms, 36 k-points, further k-points of its own for the field's response): 11 s on one H100 GPU.", "pydefect, finite-size charge corrections, 20 runs: 2 to 3 s each on 4 vCPUs (AMD EPYC), summing to 43 s.", "Its runs, timed or not, include those on the perfect crystal, and the semilocal search for the defect's structures."]}}